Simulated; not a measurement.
{"formula": "Li3GdAs2", "space_group": "P-3m1", "property": "refractive index and optical absorption", "method": {"name": "r²SCAN by independent particles, moved to HSE06's gap, without excitons, local fields, phonons or spin–orbit coupling", "program": "dft", "known_error": "We have no test on magnets, and in our tests on 54 other crystals with direct gaps over 1.2 eV, it missed the refractive index measured below the gap by 3% on average."}, "notes": ["In a magnet one shift for all transitions is crude, and those within an ion's own shell, which colour many such crystals, are missing. r²SCAN misplaces the f levels of Gd, so the transitions from or to them are unreliable.", "The remaining notes are on the crystal's structure and ground state.", "r²SCAN can choose the wrong magnetic order, or give one to a crystal that really has none."], "caution": "The crystal's structure or ground state is in some doubt; see the notes after the results.", "structure": {"cell": {"a": 4.244, "c": 6.829}, "sites": [["Li", "1a", 0, 0, 0], ["Li", "2d", "1/3", "2/3", 0.1453], ["Gd", "1b", 0, 0, 0.5], ["As", "2d", "1/3", "2/3", 0.7528]], "relaxed_in": "r²SCAN", "starting_structure": "a calculated one, made by putting other elements into a structure from the Materials Project or the Crystallography Open Database and relaxing it with the learned potential PET-OMat"}, "values": {"refractive_index_at_long_wavelengths": 3.28, "electronic_permittivity": 10.7, "refractive_index_at_589_nm": 4.35, "refractive_index_at_589_nm_by_polarisation": {"across c": 4.65, "along c": 3.68}, "birefringence_at_long_wavelengths": 0.026, "birefringence_at_589_nm": 0.964, "abbe_number": null, "onset_of_direct_absorption_at_1_per_μm_eV": 1.56, "onset_above_band_gap_eV": 0.96, "onset_of_direct_absorption_at_10_per_μm_eV": 1.79, "direct_absorption_at_589_nm_per_μm": 24, "efficiency_of_an_ideal_solar_cell_0.5_μm_thick_by_direct_absorption_percent": 7.5}, "ground_state": {"method": "r²SCAN", "program": "dft", "energy_above_hull_meV_per_atom": 0, "magnetic_order": "antiferromagnetic", "kind_of_order_is_decided_in_this_method": false}, "notes_on_the_results": {"notes": ["Every transition is moved up by 0.24 eV, which makes the least direct gap 1.56 eV, as in HSE06. The band gap in HSE06 is 0.60 eV, and without phonons nothing is absorbed between the two.", "The transition across r²SCAN's least direct gap is allowed: its Kane energy 2|p|²/m is 1.59 eV, as a mean over polarisations (0.82 across c and 3.1 along c).", "The polarisations' onsets lie close together: their spread, from where one reaches 1 per μm to where all do, is 0.02 eV.", "Up to 9 eV, the mean ε₂, smoothed by 0.1 eV, has peaks of 12 at 2.3 eV and 10 at 5.5 eV.", "Light of 589 nm lies above the direct gap, so the index there is the real part of a complex one, which we haven't tested and which can change fast with the wavelength. The mean index doesn't rise from 656 nm to 486, where it is 4.18 and 3.42, so it has no Abbe number.", "Sunlight (AM1.5G) offers 62.3 mA/cm² above the band gap of 0.60 eV, of which a film 500 nm thick on a mirror, with no reflection at its front, absorbs 26.6 by direct transitions. With only the radiative loss of a perfect absorber with that gap, a film's efficiency would be 7.5%. With so indirect a gap a real film also absorbs with a phonon's help, as silicon does, and could be far more efficient.", "The onsets share the error of HSE06's gap. In our tests on 27 semiconductors to which it gave under 1 eV, HSE06 missed the measured gap by 0.2 eV on average.", "The remaining notes are on the crystal's structure and ground state.", "The magnetic order is undecided, since the lowest states are too close to rank with confidence.", "The gap depends on the order: in r²SCAN and on the same k-points, another state, with a net moment of 7.0 μB per formula unit, has a gap that is 0.32 eV narrower.", "In r²SCAN, a gap as narrow as this crystal's is often half the real one, or less."]}, "run_times": {"this_property": ["HSE06 single point with band energies, 2 runs (12 atoms, 36 k-points, bands at 2 k-points, spin-polarised): 53 to 60 s each on 16 vCPUs (Intel Xeon).", "PBEsol+U single point, 2 runs (12 atoms, 36 k-points, spin-polarised): 9 to 11 s each on 4 vCPUs (Intel Xeon).", "PBEsol+U search for the lowest filling of the orbitals (12 atoms, 36 k-points, spin-polarised, light settings): 12 s on 4 vCPUs (Intel Xeon).", "r²SCAN single point with independent-particle optics (12 atoms, 225 k-points, 124 bands, k·p interpolation between the k-points, spin-polarised): 2.8 min on 4 vCPUs (Intel Xeon).", "r²SCAN single point with independent-particle optics (12 atoms, 225 k-points, 1 k-point for the optics, 41 empty bands, spin-polarised): 49 s on 4 vCPUs (Intel Xeon).", "Together these used 47 vCPU-minutes."]}}